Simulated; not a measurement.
{"formula": "CsK(BH4)2", "space_group": "R-3m", "property": "relaxed structure and formation energy", "method": {"name": "r²SCAN", "program": "dft", "known_error": "On compounds other than oxides and halides in our tests, it missed measured formation enthalpies by 0.06 eV per atom and volumes by 1.6% on average. Its competing phases and elements may have used any of our builds. Put on one zero, their energies agreed within 0.13 meV per atom in nine of ten, but about one magnetic run in fifty ended in another state."}, "notes": ["A learned potential took the relaxation's first steps, and DFT finished it. No distortion of lower symmetry was looked for, except any that an order of spins or orbitals brings, so the crystal may be unstable against one.", "The hull is built from a list of measured and predicted phases of these elements, in the same method. Most of those were relaxed by a learned potential and then loosely by DFT, which in a few left the potential's cell as it was.", "The formation energy leaves out zero-point energy, which matters with so much hydrogen.", "A label such as H1 counts that element's sites, in the structure's order.", "The formation energy is relative to bcc Cs, bcc K, α-rhombohedral B and H₂ molecules.", "Our list of phases has no other structure of this formula, so none was compared.", "The gap in r²SCAN is typically 20 to 30% too narrow, by our tests."], "structure": {"cell": {"a": 4.961, "c": 23.698}, "sites": [["Cs", "3a", 0, 0, 0], ["K", "3b", 0, 0, 0.5], ["B", "6c", 0, 0, 0.2392], ["H", "6c", 0, 0, 0.1875], ["H", "18h", 0.1342, 0.8658, 0.2568]], "relaxed_in": "r²SCAN", "before_relaxation": {"source": "a calculated one, made by putting other elements into a structure from the Materials Project or the Crystallography Open Database and relaxing it with the learned potential PET-OMat", "space_group": "R-3m", "cell": {"a": 4.937, "c": 24.206}, "sites": [["Cs", "3a", 0, 0, 0], ["K", "3b", 0, 0, 0.5], ["B", "6c", 0, 0, 0.2406], ["H", "6c", 0, 0, 0.1898], ["H", "18h", 0.1356, 0.8644, 0.2578]]}}, "values": {"formation_energy_eV_per_atom": -0.455, "energy_above_hull_meV_per_atom": 2, "cohesive_energy_eV_per_atom": 3.17, "band_gap_eV": 6.15, "gap_is_direct": false, "least_direct_gap_eV": 6.36, "density_g_per_cm3": 1.99, "volume_Å3_per_atom": 14.03, "magnetic_order": "none", "dimensions_of_bonding": 3, "is_polar": false, "nearest_neighbours_Å": {"B–H": 1.22, "K–H": 2.74, "Cs–H": 3.09}, "neighbours": {"Cs": "12 H at 3.09 Å", "K": "12 H (6 at 2.74 and 6 at 2.91 Å)", "B": "4 H (1 at 1.22 and 3 at 1.23 Å)", "H1": "1 B at 1.22 Å and 3 K at 2.91 Å", "H2": "1 B at 1.23 Å, 1 K at 2.74 Å and 2 Cs at 3.09 Å"}, "lowest_mixture_of_other_formulas": [{"formula": "CsBH4", "space_group": "F-43m", "share_of_atoms": 0.5, "formation_energy_eV_per_atom": -0.46, "structure_is_from": "the Materials Project"}, {"formula": "KBH4", "space_group": "P4_2/nmc", "share_of_atoms": 0.5, "formation_energy_eV_per_atom": -0.455, "structure_is_from": "the Materials Project"}], "energy_above_that_mixture_meV_per_atom": 2}, "notes_on_the_results": {"notes": ["No moments survive from a start with parallel spins.", "The band gap is indirect, from Γ to the zone-boundary point k = (0, 0.5, 1). The least direct gap lies at the zone-boundary point k = (0, 0.5, 1). Here k is in the reciprocal axes of the conventional cell."]}, "run_times": {"relaxation_and_ground_state": ["The learned potential PET-MAD, first guess at the structure, which DFT may not use (12 atoms): 10 s on 4 vCPUs (AMD EPYC).", "r²SCAN single point, 2 runs (12 atoms): 7 s (256 k-points) and 8 s (64 k-points, spin-polarised) on 4 vCPUs (Intel Xeon).", "r²SCAN relaxation (12 atoms, 64 k-points, 7 steps): 8 s on 4 vCPUs (AMD EPYC 9R45).", "r²SCAN single point with band energies, 3 runs (12 atoms, 64 k-points): from 5 s (bands at 21 k-points) to 11 s (bands at 37 k-points) on 4 vCPUs (Intel Xeon), summing to 22 s.", "Together these used 3.7 vCPU-minutes."]}}